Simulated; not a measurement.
{"formula": "AgSbSiO5", "space_group": "Pnna", "property": "electric field gradients and quadrupole couplings", "method": {"name": "r²SCAN", "program": "dft", "known_error": "In our tests on 74 crystals, 83 quadrupole couplings of various elements lay typically 10% from the measured ones, and within 25% four times in five, though small ones can be far off."}, "notes": ["The gradients are for atoms at rest. Vzz is the tensor's principal value of largest size. A coupling is the size of eQVzz/h, for the isotope's tabulated quadrupole moment Q (Stone, IAEA, INDC(NDS)-0833, 2021). A site's number counts its element's sites in the structure's order.", "Spin–orbit coupling is left out, which can move the gradients at and beside Sb. In our tests it moved some heavy elements' by next to nothing, and Bi's in Bi₂Se₃ by over half.", "The remaining notes are on the crystal's structure and ground state.", "r²SCAN puts Cu's and Ag's filled d levels too high, so such a compound's gap is typically 0.8 to 1.5 eV too narrow, and can close."], "caution": "Some of these results are doubtful; see the notes after them.", "structure": {"cell": {"a": 12.755, "b": 10.761, "c": 6.276}, "sites": [["Ag", "8e", 0.1345, 0.093, 0.4646], ["Sb", "4a", 0, 0, 0], ["Sb", "4d", 0.8674, 0.25, 0.25], ["Si", "4c", 0.25, 0, 0.9228], ["Si", "4d", 0.4383, 0.25, 0.25], ["O", "8e", 0.0171, 0.1327, 0.7867], ["O", "8e", 0.0228, 0.6201, 0.7319], ["O", "8e", 0.1411, 0.7257, 0.0542], ["O", "8e", 0.1495, 0.0099, 0.0807], ["O", "8e", 0.2435, 0.62, 0.7364]], "relaxed_in": "r²SCAN", "starting_structure": "a calculated one from the Open Quantum Materials Database"}, "values": {"sites": {"Ag": {"Vzz_1e21_V_per_m2": 10.1, "asymmetry": 0.62}, "Sb1": {"Vzz_1e21_V_per_m2": -4.63, "asymmetry": 0.58, "Vzz_axis": "at 22° to its shortest bond (to O)", "isotope": "121Sb", "quadrupole_coupling_size_MHz": 60.8, "highest_NQR_line_MHz": 17.2}, "Sb2": {"Vzz_1e21_V_per_m2": -5.71, "asymmetry": 0.94, "Vzz_axis": "along c (towards a neighbouring O)", "isotope": "121Sb", "quadrupole_coupling_size_MHz": 75.0, "highest_NQR_line_MHz": 20.0}, "Si1": {"Vzz_1e21_V_per_m2": 0.29, "asymmetry": 0.61}, "Si2": {"Vzz_1e21_V_per_m2": 0.48, "asymmetry": 0.4}, "O1": {"Vzz_1e21_V_per_m2": 8.58, "asymmetry": 0.86, "isotope": "17O", "quadrupole_coupling_size_MHz": 5.31, "highest_NQR_line_MHz": 1.44}, "O2": {"Vzz_1e21_V_per_m2": -10.4, "asymmetry": 0.92, "isotope": "17O", "quadrupole_coupling_size_MHz": 6.43, "highest_NQR_line_MHz": 1.72}, "O3": {"Vzz_1e21_V_per_m2": 9.32, "asymmetry": 0.54, "isotope": "17O", "quadrupole_coupling_size_MHz": 5.77, "highest_NQR_line_MHz": 1.65}, "O4": {"Vzz_1e21_V_per_m2": -8.16, "asymmetry": 0.96, "isotope": "17O", "quadrupole_coupling_size_MHz": 5.05, "highest_NQR_line_MHz": 1.34}, "O5": {"Vzz_1e21_V_per_m2": 8.3, "asymmetry": 0.99, "isotope": "17O", "quadrupole_coupling_size_MHz": 5.14, "highest_NQR_line_MHz": 1.36}}}, "ground_state": {"method": "r²SCAN", "program": "dft", "energy_above_hull_meV_per_atom": 30, "magnetic_order": "none"}, "notes_on_the_results": {"notes": ["By Löwdin's projections, Sb1's p orbital along the axis of Vzz holds 0.59 electrons, and the two across it 0.57 each on average; Sb2's p orbital along the axis of Vzz holds 0.57 electrons, and the two across it 0.58 each on average. These counts move charge from anions to cations, so they compare only between sites with like neighbours, and to about 0.03 electron. In our tests an imbalance of under 0.2 electron followed the gradient poorly.", "Where the asymmetry is near 1, Vzz's sign and axis say little."]}, "run_times": {"this_property": ["r²SCAN single point with electric field gradients (64 atoms, 54 k-points): 39 s on 16 vCPUs (AMD EPYC).", "r²SCAN single point (64 atoms, 54 k-points): 48 s on 16 vCPUs (AMD EPYC).", "Together these used 23 vCPU-minutes."]}}